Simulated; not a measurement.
{"formula": "NpMn2Ge2", "space_group": "I4/mmm", "property": "relaxed structure and formation energy", "method": {"name": "r²SCAN", "program": "dft", "known_error": "On compounds of Pa to Cm in our tests, with or without rVV10, it missed over 50 measured formation enthalpies by 0.07 to 0.08 eV per atom and 147 volumes by 2.2% on average."}, "notes": ["A learned potential took the relaxation's first steps, and DFT finished it. No distortion of lower symmetry was looked for, except any that an order of spins or orbitals brings, so the crystal may be unstable against one.", "The values with spin–orbit coupling rest on a further run, with no atom moved and the spins started along c. All the others leave it out. With Pa to Cm we haven't tested the coupling's effect on the formation energy against measurement, and it can differ much between functionals and between programs.", "The hull is built from a list of measured and predicted phases of these elements, in the same method. Most of those were relaxed by a learned potential and then loosely by DFT, which in a few left the potential's cell as it was.", "In our tests the cohesive energies of 22 transition metals missed by 0.4 eV per atom on average, and a compound carries its elements' errors in proportion.", "In our tests the cohesive energies of Th to Cm missed by up to 1 eV per atom.", "The states at the Fermi level are averaged over about 0.1 eV.", "Our list of phases has no other structure of this formula, so none was compared.", "A partly filled 5f shell has several states in r²SCAN, and a calculation can end in one that is up to 0.1 eV per atom above the lowest, with another gap and another ranking of the magnetic orders. In our tests, r²SCAN's volumes for metals with moments on uranium, plutonium or americium ran from 6% too small to 15% too large.", "The moments on neptunium are the spins alone, without the orbital moment, which opposes the spin and is usually as large or larger. The real moments on neptunium, and their order, may be quite different, and in many such metals they vanish.", "Neptunium has no stable isotope, so this crystal is radioactive.", "r²SCAN can give a metal moments that are too large, or that the real one lacks, and can choose the wrong order.", "r²SCAN's large moments on Mn made several metals' volumes over 5% too large in our tests."], "caution": "Some of these results are doubtful; see the notes after them.", "structure": {"cell": {"a": 4.13, "c": 10.828}, "sites": [["Np", "2a", 0, 0, 0], ["Mn", "4d", 0, 0.5, 0.25], ["Ge", "4e", 0, 0, 0.3854]], "relaxed_in": "r²SCAN", "before_relaxation": {"source": "a calculated one from the Materials Project", "left_out_as_compressed": true, "compared_with": "the relaxed cell, which is over 3% larger"}}, "values": {"formation_energy_eV_per_atom": -0.513, "energy_above_hull_meV_per_atom": 0, "cohesive_energy_eV_per_atom": 4.23, "band_gap_eV": 0.0, "states_at_fermi_level_per_eV_per_atom": 0.3, "unenhanced_sommerfeld_coefficient_mJ_per_K2_per_mol_of_atoms": 0.7, "density_g_per_cm3": 8.85, "volume_Å3_per_atom": 18.47, "magnetic_order": "antiferromagnetic", "kind_of_order_is_decided_in_this_method": true, "net_moment_μB_per_formula_unit": 0.0, "formation_energy_with_spin_orbit_eV_per_atom": -0.485, "band_gap_with_spin_orbit_eV": 0.0, "states_at_fermi_level_with_spin_orbit_per_eV_per_atom": 0.28, "dimensions_of_bonding": 3, "is_polar": false, "nearest_neighbours_Å": {"Ge–Ge": 2.48, "Mn–Ge": 2.53, "Np–Ge": 3.17}, "neighbours": {"Np": "8 Ge at 3.17 Å and 8 Mn at 3.40 Å", "Mn": "4 Ge at 2.53 Å, 4 Mn at 2.92 Å and 4 Np at 3.40 Å", "Ge": "1 Ge at 2.48 Å, 4 Mn at 2.53 Å and 4 Np at 3.17 Å"}, "lowest_mixture_of_other_formulas": [{"formula": "Np2Mn3Ge4", "space_group": "P2_1/c", "share_of_atoms": 0.9, "formation_energy_eV_per_atom": -0.483, "structure_is_by_analogy": true}, {"formula": "Mn", "share_of_atoms": 0.1}], "energy_above_that_mixture_meV_per_atom": -78}, "notes_on_the_results": {"notes": ["The formation energy is relative to α-Np, antiferromagnetic δ-Mn (lower in r²SCAN than its usual form) and diamond Ge.", "The relaxed crystal is itself among the listed phases, one from the Materials Project, and the Materials Project or the COD lists a sample in its space group.", "In its magnetic order, a distortion strains the crystal by up to 1.6% and shifts atoms by up to 0.04 Å, which is averaged out in the structure that is given.", "It has no gap, as the valence and conduction bands overlap, by at least 0.48 eV. DFT can miss strong correlation in the 5f bands of neptunium, so the real states at the Fermi level may be quite different.", "With spin–orbit coupling it has no gap, as the valence and conduction bands overlap by at least 0.38 eV. Without it there is none, as they overlap by at least 0.48 eV. The two overlaps come from different k-points, so a change in them needn't all be the coupling's."]}, "run_times": {"relaxation_and_ground_state": ["r²SCAN single point, 16 runs (spin-polarised): from 13 s (5 atoms, 128 k-points) to 2.0 min (10 atoms, 256 k-points, light settings) on 4 vCPUs (AMD EPYC), summing to 15 min.", "r²SCAN single point, 10 runs (10 atoms, spin-polarised): from 22 s (288 k-points, light settings) to 76 s (480 k-points) on 16 vCPUs (AMD EPYC), summing to 7.6 min.", "r²SCAN relaxation (5 atoms, 512 k-points, spin-polarised, 11 steps): 3.3 min on 4 vCPUs (AMD EPYC).", "r²SCAN relaxation, 2 runs (10 atoms, spin-polarised, 6 steps): 1.8 min (225 k-points) and 13 min (240 k-points) on 16 vCPUs (AMD EPYC).", "r²SCAN relaxation, with its SCF unconverged (10 atoms, 240 k-points, spin-polarised): 1.9 min on 16 vCPUs (AMD EPYC).", "r²SCAN single point with band energies, 3 runs (10 atoms, 480 k-points, spin-polarised): from 41 s (bands at 34 k-points) to 60 s (bands at 314 k-points) on 16 vCPUs (AMD EPYC), summing to 2.4 min.", "r²SCAN single point with density of states (10 atoms, 135 k-points, 1,080-point k-mesh for the density of states, spin-polarised): 30 s on 16 vCPUs (AMD EPYC).", "r²SCAN+SOC single point with density of states (10 atoms, 135 k-points, 1,080-point k-mesh for the density of states): 6.1 min on 16 vCPUs (AMD EPYC).", "r²SCAN+SOC single point with band energies (10 atoms, 135 k-points, bands at 14 k-points): 4.4 min on 16 vCPUs (Intel Xeon).", "Together these used 11 vCPU-hours."]}}